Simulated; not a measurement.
{"formula": "Sr2MoO5", "space_group": "P1", "property": "orbital make-up of the electronic states", "method": {"name": "r²SCAN, with Löwdin's projections of the states", "program": "our DFT code", "known_error": "In our tests on 61 crystals, our DFT code and VASP agreed within 0.05 eV on a centre and 1 point on a share nine times in ten, but another choice of orbitals often changes a share by 10 to 60% of itself, and typically moves a centre by 0.1 eV, or by 0.3 for an early metal's d and 0.7 for a metal's p."}, "notes": ["Our DFT code projects the states on free atoms' orbitals, made orthogonal by Löwdin's method, and our own script averages over energy, so counts and shares are approximate.", "A shell's centre is the mean energy of the middle 80% of its filled states, over all its element's atoms, and its marks are the means around their 10% and 90% points. Its count includes its share of the bonds, so a formally empty shell has one too.", "What a shell has below the lowest energy that is counted, as in the 2s bands of N, O and F, is left out, so its count can be short.", "Energies are from the valence-band top, and states are counted down to −12 eV. A shell may have gaps between its marks, so its centre is a mean and needn't be a level. Weight in a distant band can pull a mark far out, and the centre too.", "The shares of the highest filled and the lowest empty state are means over any states that are degenerate with them. Those within 0.3 eV can differ, since a flatter band nearby can outweigh that state.", "The rest of the states lies in shells that aren't named, such as most elements' outer s, or in no orbital, as between the atoms. Most metals' empty p shells aren't projected on, so their neighbours' counts and shares take in part of that weight.", "The empty d shell of Sr is projected on for the shares, and not for the counts.", "The d shell of Sr is wide enough to take in part of the neighbours' states, so its weight in the filled states can be too high.", "The remaining notes are on the crystal's structure and ground state.", "The gap in r²SCAN is typically 20 to 30% too narrow, by our tests."], "values": {"filled_shells": {"Mo 4d": {"electrons_per_atom": 3.4, "centre_eV": -5.38, "lower_mark_eV": -6.1, "upper_mark_eV": -4.6}, "O 2p": {"electrons_per_atom": 5.0, "centre_eV": -2.94, "lower_mark_eV": -5.5, "upper_mark_eV": -0.2}}, "shares_within_0.3_eV_of_the_valence_band_top_percent": {"O 2p": 85, "Sr 4d": 11, "the rest": 4}, "shares_within_0.3_eV_of_the_conduction_band_bottom_percent": {"Mo 4d": 59, "O 2p": 35, "Sr 4d": 3, "the rest": 3}, "shares_of_the_highest_filled_state_percent": {"O 2p": 88, "Sr 4d": 8, "the rest": 4}, "shares_of_the_lowest_empty_state_percent": {"Mo 4d": 61, "O 2p": 32, "Sr 4d": 5, "the rest": 2}}, "structure": {"cell": {"a": 4.094, "b": 11.025, "c": 11.653, "alpha": 90.01, "beta": 90.03, "gamma": 90.13}, "sites": [["Sr", "1a", 0, 0, 0], ["Sr", "1a", 0.0018, 0.4998, 0.9296], ["Sr", "1a", 0.0087, 0.0083, 0.6485], ["Sr", "1a", 0.4815, 0.2941, 0.5], ["Sr", "1a", 0.4857, 0.2852, 0.1486], ["Sr", "1a", 0.4863, 0.7937, 0.43], ["Sr", "1a", 0.4991, 0.7855, 0.7813], ["Sr", "1a", 0.9906, 0.5084, 0.2809], ["Mo", "1a", 0.4266, 0.7272, 0.0953], ["Mo", "1a", 0.5748, 0.2271, 0.8344], ["Mo", "1a", 0.9138, 0.0664, 0.3347], ["Mo", "1a", 0.9155, 0.5668, 0.5953], ["O", "1a", 0.001, 0.8996, 0.8266], ["O", "1a", 0.0043, 0.2211, 0.8363], ["O", "1a", 0.4843, 0.0722, 0.3364], ["O", "1a", 0.486, 0.5731, 0.5936], ["O", "1a", 0.4944, 0.3943, 0.3265], ["O", "1a", 0.4941, 0.1672, 0.6947], ["O", "1a", 0.4956, 0.1366, 0.9606], ["O", "1a", 0.5008, 0.8846, 0.0755], ["O", "1a", 0.5019, 0.3845, 0.8539], ["O", "1a", 0.5049, 0.6365, 0.9692], ["O", "1a", 0.5056, 0.6674, 0.235], ["O", "1a", 0.507, 0.8942, 0.6032], ["O", "1a", 0.9861, 0.4092, 0.5759], ["O", "1a", 0.9912, 0.3993, 0.1029], ["O", "1a", 0.9888, 0.9092, 0.3545], ["O", "1a", 0.9917, 0.1572, 0.4608], ["O", "1a", 0.9939, 0.6569, 0.4688], ["O", "1a", 0.9969, 0.7211, 0.0933], ["O", "1a", 0.9951, 0.1265, 0.1951], ["O", "1a", 0.9984, 0.6268, 0.7348]], "relaxed_in": "r²SCAN", "starting_structure": "a calculated one from the Alexandria database"}, "ground_state": {"method": "r²SCAN", "program": "our DFT code", "energy_above_hull_meV_per_atom": 69, "magnetic_order": "none"}, "run_times": {"this_property": ["Our DFT code, r²SCAN single point with density of states, 2 runs (32 atoms, 54 k-points, 350-point k-mesh for the density of states): 4.0 to 4.5 min each on 16 vCPUs.", "Of these, the runs added for the analysis of the shells (methods run: r²SCAN) used 72 vCPU-minutes.", "Of these, the runs added for the analysis of the band edges (methods run: r²SCAN) used 63 vCPU-minutes.", "A calculation may also rest on runs that weren't added for it."]}}